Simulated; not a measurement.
{"material": "I4/mmm XeF₂(101) on I-4 ZnGa₂Se₄(001)", "family": "junctions of semiconductors and insulators", "design": {"substrate": "ZnGa2Se4", "film": "XeF2", "fit": 1}, "method": "One abrupt interface between two stoichiometric slabs in vacuum, at 0 K, with the film strained to the substrate. Indices are on the axes of each space group's standard setting. Each crystal was relaxed beforehand in r²SCAN+rVV10 in VASP. The learned potential PET-MAD ranked its faces and endings, and with D3 chose the arrangement, and but for magnetic metals and some other magnets set the film's thinning and inner displacements and each slab's far face, which DFT holds as they are. r²SCAN+rVV10 in our DFT code (PAW, 480 eV, dipole correction) relaxed up to 6 Å on each side of the interface, and the same atoms of each slab alone, for up to three pairs of endings. The values are those of the pair with the highest work of separation less the cost of its two cuts, which is the potential's less what the bare slabs gain in DFT. That pair's bare substrate is then looked up in a table, made once beforehand, of the slabs that this library's calculations relaxed for the same cut of that face. The lowest in the same cell and on the same k-mesh is taken, unless one on another mesh, or in a smaller cell that tiles this one, is clearly lower. Any with more paired anions is passed over. The table's slab is run as it stands, in this cell and on this k-mesh, and here it's 0.23 J/m² lower than the search's own. So the work of separation, the substrate's bare levels and the dipole are that slab's. The bare film is the search's own, and may not be its lowest. The field that carries the joined cell's band edges to the interface is still fitted with the search's own slab. Band edges are those of the unstrained bulk crystals in HSE06, plus any spin–orbit shift, lined up by the atoms' potentials in each slab's middle, and followed to the interface along any field there. The spin–orbit shifts of ZnGa₂Se₄ and XeF₂ are from r²SCAN in VASP.", "check_against_measurements": {"summary": "The valence offsets were compared with published measurements on 103 pairs, whatever face was measured, and the conduction offsets on 40, many of them derived from measured gaps. They were 0.91 and 0.93 eV off (root mean square). Half of the valence offsets were within 0.38 eV, but 19 missed by over 1 eV, and the worst by 3.9 eV. Sorted afterwards, those with a face that is said to be made neutral by a partly filled plane, or with a warning of a field, did no better than predicting no change, and those with a gap of over 6 eV were about 1.2 eV off. The work and the dipole are unchecked. About a fifth of the library was added after this comparison: most of its magnets, ordered alloys and semimetals, every crystal of over 24 atoms, and those with Pr, Nd or a noble gas.", "properties": {"valence offset": {"bar": "missed, with a mean error in a change of 0.92 eV, against a bar of 0.35 and 1.76 for predicting no change", "least_change_taken_as_resolved": "0.95 eV"}, "conduction offset": {"bar": "missed, with a mean error in a change of 0.70 eV, against a bar of 0.35 and 1.42 for predicting no change", "least_change_taken_as_resolved": "0.95 eV"}}}, "known_limit": "Our DFT code often warns that a k-mesh, which is shifted off Γ, lacks the crystal's symmetry. For 107 bulk crystals with that warning, the HSE06 gaps were within 0.1 eV of VASP's. Its effect on the slabs is untested.", "warnings": ["Nothing tests how far the two crystals would react in time, or whether this interface could be grown. Other faces, endings or oxygen contents can give very different values."], "caution": "Some of these results are doubtful; see the notes after them.", "substrate": {"formula": "ZnGa2Se4", "space_group": "I-4", "lattice_lengths_A": [5.533, 5.533, 10.876], "face": "(001)", "cells_in_the_ending": 2, "outer_planes_before_relaxing": "ZnGa, Se₄ at 1.4 Å, Ga₂ at 2.7 Å", "on_the_relaxed_bare_face": "each element's outermost atom lies at a depth of 0.0 Å for Zn, 0.0 Å for Se and 0.6 Å for Ga", "hse06_gap_eV": 2.43, "r2scan_rvv10_gap_without_spin_orbit_coupling_eV": 2.05, "spin_orbit_coupling_included": true, "bare_ionisation_energy_eV": null, "bare_electron_affinity_eV": null}, "film": {"formula": "XeF2", "space_group": "I4/mmm", "lattice_lengths_A": [4.113, 4.113, 7.028], "face": "(101)", "cells_in_the_ending": 1, "outer_planes_before_relaxing": "F, Xe at 1.0 Å, F at 2.0 Å", "on_the_relaxed_bare_face": "each element's outermost atom lies at a depth of 0.0 Å for F and 1.1 Å for Xe", "note": "The lattice lengths are the unstrained crystal's, and the bare levels the strained film's.", "hse06_gap_eV": 3.88, "r2scan_rvv10_gap_without_spin_orbit_coupling_eV": 2.94, "spin_orbit_coupling_included": true, "bare_ionisation_energy_eV": 8.57, "bare_electron_affinity_eV": 4.69}, "fit": "4 cells of XeF₂(101) on 2 of ZnGa₂Se₄(001), with [010] along [110], in 61.2 Å² and 128 atoms; the film is strained by −3.9% and −4.9% in the plane and +3.2% along its normal", "values": {"valence_offset_eV": -2.36, "conduction_offset_eV": -0.91, "work_of_separation_J_per_m2": 1.39, "shortest_distance_across_A": 1.77, "interface_dipole_eV": null, "alignment": "staggered (type II), with the lower conduction edge in XeF₂ and the higher valence edge in ZnGa₂Se₄"}, "standard_errors": {}, "definitions": {"valence_offset_eV": "The film's valence edge less the substrate's.", "conduction_offset_eV": "The film's conduction edge less the substrate's.", "work_of_separation_J_per_m2": "The energy to part the interface into two relaxed slabs, with the film still strained.", "shortest_distance_across_A": "The shortest distance between an atom of the substrate and one of the film.", "interface_dipole_eV": "How far joining raises the film's levels against the substrate's, from where a common vacuum level puts them."}, "search": ["the learned potential PET-MAD, with D3's dispersion, relaxed 64 placings of 2 pairs of endings, and has a work of separation of 1.82 J/m² for this one, against its own bare slabs", "ZnGa₂Se₄(001) is made neutral by a partly filled outer plane, and ends, before relaxing and in 2 cells of its face, in ZnGa, Se₄ at 1.4 Å, Ga₂ at 2.7 Å", "XeF₂ ends, before relaxing and in one cell of its face, in F, Xe at 1.0 Å, F at 2.0 Å"], "other_endings": ["with ZnGa₂Se₄ ending in Ga, Se₄ at 1.3 Å, Zn₂Ga₂ at 2.7 Å, the search's own cells rank 0.25 J/m² behind in the same DFT, and that pair was taken no further"], "bonding": "shortest distance across 1.77 Å (F–Ga, the film's atom first); contacts within 1.17 times their covalent radii and 0.7 Å of both atoms' shortest: F–Ga 3.3 per nm² at 1.77–1.90 Å, F–Zn 3.3 per nm² at 1.82–2.08 Å", "structure": {"cell_A": [[5.533, 5.533, 0.0], [-5.533, 5.533, 0.0], [0.0, 0.0, 57.6]], "symbols": "Zn Ga Se Se Se Se Ga Ga Se Se Se Se Zn Ga Zn Ga Se Se Se Se Ga Ga Se Se Se Se Zn Ga Zn Ga Se Se Se Se Ga Ga Se Se Se Se Zn Ga Zn Ga Se Se Se Se Ga Ga Se Se Se Se Zn Ga F Xe F F Xe F F Xe F F Xe F F Xe F F Xe F F Xe F F Xe F F Xe F F Xe F F Xe F F Xe F F Xe F F Xe F F Xe F F Xe F F Xe F F Xe F F Xe F F Xe F F Xe F F Xe F F Xe F F Xe F", "substrate_atoms": 56, "positions_from_the_learned_potential_A": [[0.11, 1.18, 7.38], [-1.08, 8.78, 7.39], [-1.0, 6.47, 6.86], [2.22, 3.91, 6.76], [-1.93, 2.1, 6.88], [-4.54, 4.59, 6.71], [2.52, 5.88, 8.02], [-2.64, 5.35, 8.19], [4.04, 4.36, 9.66], [-4.09, 6.89, 9.58], [-1.27, 3.98, 9.65], [1.18, 7.04, 9.68], [2.79, 2.8, 11.09], [-5.48, 5.55, 11.08], [2.75, 8.27, 11.07], [-0.04, 5.5, 11.05], [-4.1, 4.24, 12.52], [4.1, 6.83, 12.52], [1.44, 4.24, 12.52], [-1.44, 6.83, 12.52], [0.0, 2.77, 13.79], [0.0, 8.3, 13.79], [-4.06, 6.86, 15.06], [4.06, 4.2, 15.06], [1.47, 6.86, 15.06], [-1.47, 4.2, 15.06], [0.0, 0.0, 16.51], [2.77, 2.77, 16.51], [0.0, 5.53, 16.51], [-2.77, 2.77, 16.51], [-1.33, 7.0, 17.96], [1.33, 4.06, 17.96], [-1.33, 1.47, 17.96], [1.33, 9.59, 17.96], [2.77, 5.53, 19.23], [-2.77, 5.53, 19.23], [-1.29, 9.63, 20.5], [1.29, 1.44, 20.5], [-1.29, 4.1, 20.5], [1.29, 6.97, 20.5], [2.77, 2.77, 21.92], [5.53, 5.54, 21.99], [-2.78, 2.78, 22.04], [0.01, 5.53, 21.91], [1.28, 9.69, 23.49], [-1.32, 1.37, 23.48], [1.54, 4.35, 23.3], [-1.54, 6.72, 23.28], [0.26, 2.83, 24.69], [-0.3, 8.21, 24.71], [-3.56, 7.35, 26.04], [3.52, 3.58, 26.14], [1.42, 6.87, 25.86], [-1.36, 4.29, 25.78], [0.16, 5.41, 27.36], [-2.82, 2.94, 27.05], [2.82, 5.46, 50.89], [4.0, 4.29, 49.74], [-0.33, 8.63, 48.62], [2.69, 2.85, 47.11], [2.5, 5.81, 45.98], [3.69, 4.63, 44.86], [1.18, 4.29, 43.31], [2.42, 3.09, 42.25], [-1.87, 7.42, 41.19], [3.92, 4.32, 39.64], [1.01, 4.5, 38.58], [2.25, 3.3, 37.53], [2.5, 5.73, 35.98], [3.69, 4.52, 34.88], [-0.7, 8.81, 33.75], [1.81, 2.81, 31.06], [0.74, 10.25, 31.21], [0.94, 4.26, 28.54], [-1.33, 6.85, 50.89], [-0.15, 5.67, 49.74], [1.05, 4.48, 48.62], [-1.46, 4.24, 47.11], [-1.65, 7.2, 45.98], [-0.46, 6.01, 44.86], [-2.97, 5.68, 43.31], [-1.73, 4.47, 42.25], [-0.48, 3.27, 41.19], [-0.23, 5.7, 39.64], [-3.14, 5.88, 38.58], [-1.9, 4.68, 37.53], [-1.64, 7.11, 35.98], [-0.43, 5.91, 34.91], [0.83, 4.73, 33.81], [-0.64, 3.79, 31.9], [1.54, 5.98, 31.02], [-0.86, 6.61, 28.6], [0.06, 2.7, 50.89], [1.23, 1.52, 49.74], [-3.1, 5.86, 48.62], [-0.08, 0.09, 47.11], [-0.27, 3.05, 45.98], [0.93, 1.86, 44.86], [3.94, 7.06, 43.31], [5.18, 5.86, 42.25], [-4.63, 4.66, 41.19], [1.15, 1.55, 39.64], [3.77, 7.27, 38.58], [-0.51, 0.53, 37.53], [-0.26, 2.97, 35.98], [0.95, 1.78, 34.87], [-3.36, 6.19, 33.71], [3.26, 5.28, 30.19], [-2.36, 7.55, 29.84], [-1.89, 1.91, 28.31], [1.44, 9.61, 50.89], [2.61, 8.44, 49.74], [3.82, 7.25, 48.62], [1.31, 7.0, 47.11], [-4.42, 4.43, 45.98], [-3.22, 3.24, 44.86], [-0.21, 8.44, 43.31], [1.03, 7.24, 42.25], [2.28, 6.04, 41.19], [2.53, 8.47, 39.64], [-0.38, 8.65, 38.58], [0.87, 7.45, 37.53], [1.12, 9.88, 35.98], [2.26, 8.68, 34.81], [3.36, 7.47, 33.58], [-0.18, 6.72, 31.81], [-1.2, 2.87, 30.25], [-3.7, 4.03, 28.14]], "relaxed_positions_A": [[0.11, 1.18, 7.38], [-1.08, 8.78, 7.39], [-1.0, 6.47, 6.86], [2.22, 3.91, 6.76], [-1.93, 2.1, 6.88], [-4.54, 4.59, 6.71], [2.52, 5.88, 8.02], [-2.64, 5.35, 8.19], [4.04, 4.36, 9.66], [-4.09, 6.89, 9.58], [-1.27, 3.98, 9.65], [1.18, 7.04, 9.68], [2.79, 2.8, 11.09], [-5.48, 5.55, 11.08], [2.75, 8.27, 11.07], [-0.04, 5.5, 11.05], [-4.1, 4.24, 12.52], [4.1, 6.83, 12.52], [1.44, 4.24, 12.52], [-1.44, 6.83, 12.52], [0.0, 2.77, 13.79], [0.0, 8.3, 13.79], [-4.06, 6.86, 15.06], [4.06, 4.2, 15.06], [1.47, 6.86, 15.06], [-1.47, 4.2, 15.06], [0.0, 0.0, 16.51], [2.77, 2.77, 16.51], [0.0, 5.53, 16.51], [-2.77, 2.77, 16.51], [-1.33, 7.0, 17.96], [1.33, 4.06, 17.96], [-1.33, 1.47, 17.96], [1.33, 9.59, 17.96], [2.77, 5.53, 19.23], [-2.77, 5.53, 19.23], [-1.29, 9.63, 20.5], [1.29, 1.44, 20.5], [-1.29, 4.1, 20.5], [1.29, 6.97, 20.5], [2.77, 2.77, 21.92], [5.53, 5.53, 21.97], [-2.78, 2.78, 22.03], [0.01, 5.53, 21.91], [1.28, 9.7, 23.5], [-1.33, 1.35, 23.48], [1.53, 4.34, 23.31], [-1.54, 6.71, 23.3], [0.23, 2.83, 24.65], [-0.29, 8.22, 24.7], [-3.61, 7.35, 26.04], [3.52, 3.56, 26.16], [1.43, 6.87, 25.85], [-1.36, 4.3, 25.82], [0.21, 5.38, 27.31], [-2.85, 2.93, 27.05], [2.8, 5.46, 50.86], [3.98, 4.28, 49.72], [-0.35, 8.62, 48.59], [2.67, 2.85, 47.08], [2.48, 5.81, 45.95], [3.67, 4.62, 44.83], [1.16, 4.29, 43.28], [2.4, 3.08, 42.22], [-1.89, 7.41, 41.17], [3.89, 4.31, 39.62], [0.98, 4.49, 38.56], [2.23, 3.29, 37.5], [2.48, 5.72, 35.95], [3.69, 4.51, 34.89], [-0.68, 8.82, 33.82], [1.88, 2.74, 31.04], [0.78, 10.23, 31.21], [1.04, 4.36, 28.59], [-1.35, 6.84, 50.86], [-0.17, 5.67, 49.72], [1.03, 4.47, 48.59], [-1.48, 4.23, 47.08], [-1.67, 7.19, 45.95], [-0.48, 6.0, 44.83], [-2.99, 5.67, 43.28], [-1.75, 4.47, 42.22], [-0.51, 3.26, 41.17], [-0.25, 5.7, 39.62], [-3.16, 5.88, 38.56], [-1.92, 4.68, 37.5], [-1.67, 7.11, 35.95], [-0.45, 5.91, 34.9], [0.81, 4.73, 33.88], [-0.67, 3.76, 31.92], [1.57, 5.95, 31.07], [-0.89, 6.65, 28.53], [0.03, 2.69, 50.86], [1.21, 1.52, 49.72], [-3.12, 5.86, 48.59], [-0.1, 0.08, 47.08], [-0.29, 3.04, 45.95], [0.91, 1.85, 44.83], [3.92, 7.05, 43.28], [5.16, 5.85, 42.22], [-4.66, 4.65, 41.17], [1.13, 1.55, 39.62], [3.75, 7.26, 38.56], [-0.53, 0.53, 37.5], [-0.28, 2.96, 35.95], [0.94, 1.78, 34.87], [-3.35, 6.16, 33.8], [3.27, 5.23, 30.29], [-2.33, 7.54, 29.76], [-1.85, 1.88, 28.27], [1.42, 9.61, 50.86], [2.59, 8.43, 49.72], [3.79, 7.24, 48.59], [1.28, 7.0, 47.08], [-4.44, 4.42, 45.95], [-3.24, 3.24, 44.83], [-0.23, 8.43, 43.28], [1.01, 7.23, 42.22], [2.26, 6.03, 41.17], [2.51, 8.46, 39.62], [-0.4, 8.64, 38.56], [0.85, 7.44, 37.5], [1.1, 9.87, 35.95], [2.28, 8.68, 34.83], [3.42, 7.46, 33.7], [-0.08, 6.75, 31.89], [-1.19, 2.88, 30.2], [-3.66, 3.97, 28.22]], "largest_force_eV_per_A": 0.05}, "notes_on_the_results": {"warnings": ["The slab of ZnGa₂Se₄ carries a field, by which its levels are put 0.31 eV higher at the interface than in its middle. The values are less sure for that.", "ZnGa₂Se₄'s bare levels, and so the dipole, are those of its partly filled plane, and may be far from a real surface's. So may the line-up, where the crystals hardly bond.", "The joined cell has rearranged, moving an atom of F in XeF₂ by 3.3 Å, and another search could end elsewhere.", "The crystals have begun to react or mix, and the values include that. These atoms have lost at least half of their shortest bonds to their own crystal, and are bonded to the other: 1 F of XeF₂ (from Xe to Zn) and 1 F of XeF₂ (from Xe to Ga).", "Alone, the slab of ZnGa₂Se₄ has rearranged, moving an atom of Zn by 3.9 Å. Its bare levels are that slab's, and the work is measured against it.", "XeF₂ relaxed to a volume 9% under that of the measured structure from which it started.", "The method joins the film to the table's slab again only where under 0.5 J/m² of work is left, so this joined cell is the search's own, and may not be the lowest. A lower one would have a higher work, and could have another line-up and dipole.", "The comparison with measurements had each search's own bare slabs and joined cell, so it doesn't test a work that is found this way."], "why_null": "Values of bare_ionisation_energy_eV, bare_electron_affinity_eV and interface_dipole_eV that aren't known to be sound are left out."}, "run_times": ["structure search with the learned potential PET-MAD and D3 (128 atoms): 730 s on 16 vCPUs (AMD EPYC).", "r²SCAN+rVV10 potentials and edges of a bulk crystal in our DFT code, 2 runs (3 to 7 atoms): 5 to 11 s each on 16 vCPUs (AMD EPYC).", "HSE06 band edges of a bulk crystal in our DFT code, 2 runs (3 to 7 atoms): 7 to 11 s each on 16 vCPUs (AMD EPYC).", "r²SCAN+rVV10 relaxation of a slab in our DFT code, 5 runs (56 to 128 atoms): 61 to 951 s each on 16 vCPUs (Intel Xeon).", "r²SCAN+rVV10 single point of a slab in our DFT code, 5 runs (56 to 128 atoms): 55 to 485 s each on 16 vCPUs (Intel Xeon).", "r²SCAN+rVV10 single point of the table's slab in our DFT code (56 atoms): 74 s on 16 vCPUs (AMD EPYC).", "HSE06 band edges of ZnGa₂Se₄, at listed points and over the zone, in our DFT code (7 atoms): 16 s on 16 vCPUs (AMD EPYC).", "HSE06 band edges of XeF₂, at listed points and over the zone, in our DFT code (3 atoms): 11 s on 16 vCPUs (AMD EPYC)."]}